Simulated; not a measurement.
{"formula": "Sm2MgGe2", "space_group": "P4/mbm", "property": "band gap", "method": {"name": "HSE06, without phonons or spin–orbit coupling", "program": "our DFT code", "known_error": "In our tests HSE06 closed several narrow gaps, of up to 0.3 eV, and an optical one of 0.75 eV. A zero can also be false where the real crystal has a lower symmetry."}, "notes": ["The remaining notes are on the crystal's structure and ground state.", "Sm is calculated as trivalent, with its 4f electrons held in the core, so their moment and levels are left out. Its PAW file is pslibrary's, regenerated with an added f projector that was set by agreement with VASP."], "structure": {"cell": {"a": 7.378, "c": 4.324}, "sites": [["Sm", "4g", 0.1785, 0.6785, 0], ["Mg", "2b", 0, 0, 0.5], ["Ge", "4h", 0.3791, 0.8791, 0.5]], "relaxed_in": "r²SCAN", "starting_structure": "a calculated one from the Materials Project"}, "values": {"band_gap_eV": 0.0}, "ground_state": {"method": "r²SCAN", "program": "our DFT code", "energy_above_hull_meV_per_atom": 0, "band_gap_eV": 0.0, "magnetic_order_without_4f_moments": "none"}, "run_times": {"this_property": ["Our DFT code, HSE06 single point with band energies (10 atoms, 64 k-points, bands at 4 k-points): 87 s on 16 vCPUs (AMD EPYC)."]}}